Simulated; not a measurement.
{"formula": "BaB4O7", "space_group": "Pmn2_1", "property": "effective masses", "method": {"name": "r²SCAN without spin–orbit coupling or phonons, as the bare bands' conductivity masses, averaged over each edge's carriers at 300 K", "program": "The DFT code and BoltzTraP2 26.3.1", "known_error": "We have no test on bands as narrow as its holes', whose masses depend strongly on the functional, and whose real carriers often hop as small polarons, while in our tests the electrons' masses of 12 semiconductors were 8% off HSE06's."}, "notes": ["A carrier's mass is the harmonic mean over directions.", "The distance to the next band is the least at one k-point, among the states within 0.1 eV of the edge.", "Coordinates of k are in the reciprocal axes of the conventional cell.", "The remaining notes are on the crystal's structure and ground state.", "The gap in r²SCAN is typically 20 to 30% too narrow, by our tests."], "values": {"electron_mass_mₑ": 2.0, "electron_masses_by_direction_mₑ": {"along c": 1.1, "along a": 2.4, "along b": 4.2}, "electron_density_of_states_mass_mₑ": 2.2, "effective_density_of_conduction_states_at_300_K_per_cm3": 8.2e+19, "conduction_bottom_at": "Γ", "distance_to_the_next_conduction_band_eV": 0.08, "hole_mass_mₑ": 5.1, "hole_masses_by_direction_mₑ": {"along c": 2.6, "along a": 5.7, "along b": 31}, "hole_density_of_states_mass_mₑ": 11, "effective_density_of_valence_states_at_300_K_per_cm3": 9.2e+20, "valence_top_at": "near k = (0, 0.17, 0.43)", "distance_to_the_next_valence_band_eV": 0.0}, "structure": {"cell": {"a": 10.951, "b": 4.52, "c": 4.301}, "sites": [["Ba", "2a", 0, 0.2199, 0], ["B", "4b", 0.1232, 0.6752, 0.4689], ["B", "4b", 0.2481, 0.8219, -0.0026], ["O", "2a", 0, 0.7529, 0.5701], ["O", "4b", 0.1377, 0.7347, 0.1404], ["O", "4b", 0.1482, 0.3656, 0.5344], ["O", "4b", 0.2174, 0.8766, 0.6441]], "relaxed_in": "r²SCAN", "starting_structure": "a calculated one from the Alexandria database"}, "ground_state": {"method": "r²SCAN", "program": "dft", "energy_above_hull_meV_per_atom": 0, "magnetic_order": "none"}, "run_times": {"this_property": ["r²SCAN single point with band energies, 6 runs (24 atoms, 48 k-points): from 14 s (bands at 56 k-points) to 28 s (bands at 320 k-points) on 16 vCPUs (AMD EPYC), summing to 2.2 min.", "r²SCAN single point with band energies (24 atoms, 48 k-points, bands at 1 k-point): 15 s on 4 vCPUs (AMD EPYC).", "BoltzTraP2, band interpolation and Boltzmann transport (24 atoms, 7 bands, 632 irreducible k-points): 21 s on 4 vCPUs (Intel Xeon).", "Together these used 37 vCPU-minutes."]}}